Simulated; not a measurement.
{"formula": "Sr5SeS4", "space_group": "C2/m", "property": "dielectric response", "method": {"name": "r²SCAN perturbation theory for the field, and r²SCAN+rVV10 finite displacements for the vibrations, at 0 K", "program": "dft", "known_error": "In our tests against measurements, in r²SCAN, electronic permittivities of main-group and closed-shell compounds were typically 4% too high (65 crystals), and static ones under 20 were 4% off (85, mostly measured at room temperature)."}, "notes": ["The indices and the reflectance, at normal incidence, hold well below the gap and above the vibrations, and the polarisability is by Clausius and Mossotti's relation. A single permittivity is a mean over directions, and the single index and the reflectance follow from the mean electronic permittivity. The principal indices are listed lowest first, and the birefringence is their spread.", "Tensors have x along a and y in the plane of a and b, and a Born tensor is that of the atom at its site's listed position, with a row for each direction of the field. An element's sites are numbered in the structure's order.", "The listed frequencies are harmonic, at Γ and transverse, with each degenerate set given once. Stability away from Γ wasn't calculated.", "The remaining notes are on the crystal's structure and ground state.", "The gap in r²SCAN+rVV10 is typically 20 to 30% too narrow, by our tests."], "values": {"static_permittivity": 10.2, "electronic_permittivity": 4.39, "ionic_permittivity": 5.86, "refractive_index": 2.09, "principal_refractive_indices": [2.094, 2.094, 2.095], "birefringence": 0.001, "reflectance_below_the_gap": 0.125, "electronic_polarisability_Å3_per_formula_unit": 35.2, "static_permittivity_tensor": [[10.2, 0, 0], [0, 10.2, 0], [0, 0, 10.3]], "electronic_permittivity_tensor": [[4.39, 0, 0], [0, 4.39, 0], [0, 0, 4.38]], "born_charges_e": [{"site": "Sr1", "mean": 2.37, "tensor": [[2.36, 0, -0.01], [0, 2.36, 0], [0, 0, 2.38]]}, {"site": "Sr2", "mean": 2.36, "tensor": [[2.34, 0, 0.03], [0, 2.34, 0], [0.03, 0, 2.38]]}, {"site": "Sr3", "mean": 2.34, "tensor": [[2.36, 0, -0.02], [0, 2.36, 0], [-0.03, 0, 2.31]]}, {"site": "Se", "mean": -2.25, "tensor": [[-2.26, 0, 0.01], [0, -2.26, 0], [0.01, 0, -2.23]]}, {"site": "S1", "mean": -2.38, "tensor": [[-2.4, 0, 0.01], [0, -2.39, 0], [0.01, 0, -2.37]]}, {"site": "S2", "mean": -2.38, "tensor": [[-2.36, 0, -0.01], [0, -2.37, 0], [-0.02, 0, -2.4]]}], "infrared_active_frequencies_cm-1": [80, 92, 104, 104, 135, 142, 148, 158, 167, 187, 188, 190, 194, 221, 232], "permittivity_that_each_adds": [0.03, 0.03, 0.06, 0.01, 0.11, 0.25, 0.3, 0.36, 0.23, 1.36, 1.4, 1.24, 0.3, 0.11, 0.07], "other_optical_frequencies_cm-1": [86, 98, 111, 111, 147, 160, 188, 194, 196, 202, 237, 245], "highest_polar_longitudinal_frequency_cm-1": 282}, "structure": {"cell": {"a": 14.216, "b": 4.285, "c": 10.502, "beta": 119.5}, "sites": [["Sr", "2a", 0, 0, 0], ["Sr", "4i", 0.2019, 0, 0.8045], ["Sr", "4i", 0.3969, 0, 0.6034], ["Se", "2c", 0, 0, 0.5], ["S", "4i", 0.2007, 0, 0.2981], ["S", "4i", 0.4008, 0, 0.0996]], "relaxed_in": "r²SCAN+rVV10", "starting_structure": "a calculated one from the Alexandria database"}, "ground_state": {"method": "r²SCAN+rVV10", "program": "dft", "energy_above_hull_meV_per_atom": 5, "magnetic_order": "none"}, "notes_on_the_results": {"notes": ["Of the 5.86 that the ions add to the mean permittivity, 1.40 comes from the vibration at 188 cm⁻¹ (kinetic energy 79% S and 20% Sr), 1.36 from that at 187 cm⁻¹ (78% S and 22% Sr) and 1.24 from that at 190 cm⁻¹ (78% S and 21% Sr). The lowest vibration that adds 0.1 or more is at 135 cm⁻¹ (71% Sr and 26% Se), and adds 0.11. The polar vibrations' mean frequency, weighted by what each adds and taken over inverse squares, is 177 cm⁻¹.", "The lowest optical vibration's kinetic energy is 70% Sr and 22% Se, and the highest one's 91% S.", "The structure's symmetry forbids piezoelectricity."]}, "run_times": {"this_property": ["r²SCAN+rVV10 finite-difference Γ-point phonons with their ground state (10 atoms, 36 k-points): 52 s on 16 vCPUs (AMD EPYC).", "r²SCAN DFPT permittivity and Born charges with their ground state (10 atoms, 36 k-points, further k-points of its own for the field's response): 18 s on 16 vCPUs (AMD EPYC).", "Together these used 19 vCPU-minutes."]}}